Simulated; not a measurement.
{"formula": "Sr2Rh2Sb", "space_group": "C2/c", "property": "Bader charges", "method": {"name": "r²SCAN, with Bader's analysis of the density", "program": "our DFT code", "known_error": "In our tests on over 100 crystals, our DFT code's and VASP's mean charges of an element differed by 0.01 e in the median, and by about 0.3 e at most, in perchlorates, where our DFT code's match a calculation with all the electrons."}, "notes": ["A Bader charge is not an oxidation state: in a salt it's usually smaller, and in an alloy it also counts how the atoms share the space.", "Our own script averages the atoms' charges, and gives any maximum of the density on a bond between two like atoms of a non-metal or metalloid to those atoms.", "Electrons between the atoms, as in an electride, count as an atom's unless the density has a maximum there.", "The values leave out spin–orbit coupling."], "values": {"mean_charges_e": {"Sr": 1.31, "Rh": -1.1, "Sb": -0.43}, "mean_basin_volumes_Å3": {"Sr": 19.4, "Rh": 26.5, "Sb": 29.6}}, "structure": {"cell": {"a": 10.172, "b": 6.011, "c": 8.126, "beta": 102.25}, "sites": [["Sr", "8f", 0.1475, 0.1366, 0.1459], ["Rh", "8f", 0.1327, 0.3628, 0.5008], ["Sb", "4e", 0, 0.6123, 0.25]], "relaxed_in": "r²SCAN", "starting_structure": "a calculated one from the Alexandria database"}, "ground_state": {"method": "r²SCAN", "program": "our DFT code", "energy_above_hull_meV_per_atom": 43, "magnetic_order": "none"}, "run_times": {"this_property": ["Our DFT code, r²SCAN single point with Bader charges (10 atoms, 384 k-points): 15 s on 16 vCPUs (AMD EPYC)."]}}